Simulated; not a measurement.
{"formula": "Ca3MnTa3N8", "space_group": "R-3m", "property": "Bader charges", "method": {"name": "r²SCAN, with Bader's analysis of the density", "program": "our DFT code", "known_error": "In our tests on over 100 crystals, our DFT code's and VASP's mean charges of an element differed by 0.01 e in the median, and by about 0.3 e at most, in perchlorates, where our DFT code's match a calculation with all the electrons."}, "notes": ["Sites are numbered by element in the order of the structure's list, and are given only where an element's atoms differ by 0.05 e or more.", "A Bader charge is not an oxidation state: in a salt it's usually smaller, and in an alloy it also counts how the atoms share the space.", "Our own script averages the atoms' charges, and gives any maximum of the density on a bond between two like atoms of a non-metal or metalloid to those atoms.", "Electrons between the atoms, as in an electride, count as an atom's unless the density has a maximum there.", "The values leave out spin–orbit coupling.", "The remaining notes are on the crystal's structure and ground state.", "r²SCAN can give a metal moments that are too large, or that the real one lacks, and can choose the wrong order."], "caution": "The crystal's structure or ground state is in some doubt; see the notes after the results.", "structure": {"cell": {"a": 6.199, "c": 16.685}, "sites": [["Ca", "9d", 0.5, 0, 0.5], ["Mn", "3a", 0, 0, 0], ["Ta", "9e", 0.5, 0, 0], ["N", "6c", 0, 0, 0.2623], ["N", "18h", 0.1642, 0.8358, 0.0655]], "relaxed_in": "r²SCAN", "starting_structure": "a calculated one from the Alexandria database"}, "values": {"mean_charges_e": {"Ca": 1.43, "Mn": 1.59, "Ta": 2.53, "N": -1.68}, "charges_of_unlike_sites_e": {"N1": -1.81, "N2": -1.64}, "mean_basin_volumes_Å3": {"Ca": 11.5, "Mn": 7.9, "Ta": 10.1, "N": 14.1}}, "ground_state": {"method": "r²SCAN", "program": "our DFT code", "energy_above_hull_meV_per_atom": 61, "magnetic_order": "antiferromagnetic", "kind_of_order_is_decided_in_this_method": false}, "notes_on_the_results": {"notes": ["The remaining notes are on the crystal's structure and ground state.", "The magnetic order is undecided, since the lowest states are too close to rank with confidence.", "The ground state's Fermi level lies about 0.9 eV above a gap of about 0.5 eV, with 2 electrons between them for every 30 atoms.", "Without a U, r²SCAN may turn an insulating nitride with moments into a metal: in our tests HSE06 opened a gap of over 0.3 eV in 12 of 40 such metals."]}, "run_times": {"this_property": ["Our DFT code, r²SCAN single point with Bader charges (30 atoms, 256 k-points, spin-polarised): 34 s on 16 vCPUs (AMD EPYC)."]}}